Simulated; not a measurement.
{"material": "amorphous SiO₂/largely crystalline HfO₂ with an oxide layer of 50% Mg and 50% Sm", "family": "dipole layers between amorphous silica and largely crystalline hafnia", "design": {"dopant": "Mg", "codopant": "Sm", "share": 50}, "added_cations_1e14_per_cm2": {"Mg": 3.63, "Sm": 3.63}, "method": "Learned potentials made this structure. NEP89 quenched the two films, and PET-MAD relaxed them, and then, with every mass set to 25 u, melted the middle of the stack at 5000 K, held it at 3200 K for 4.5 ps, cooled it to 1400 K in 9 ps and then to 100 K, and relaxed it. r²SCAN in our DFT code at 500 eV (PAW, Γ point, dipole correction) then relaxed it for up to 12 steps, towards 0.12 eV/Å. Atoms tagged 0 stayed where the potentials put them, and those tagged 2 moved as one body. The undoped stacks' and crystalline oxides' values were calculated beforehand in our DFT code, with the same PAW files. A threshold shift is the vacuum step of a blank, which is the same stack with a layer of HfO₂, less this stack's. The learned potential is poor for open 4f shells, so it melted Y in place of Sm, and only the DFT relaxation tells the two apart. There Sm is trivalent, with its 4f electrons held in the core, so their levels are left out of the gap.", "check_against_measurements": "This method missed its check: for six elements, differences between mean shifts were 0.32 V off, where 0.25 was allowed and predicting no change gives 0.44. That supports a large change's direction, and not its size. The other quantities are unchecked. No measured shift was compared for Sm.", "limits": "There is no silicon channel, gate metal or fixed charge, and the layer was put at the interface by hand. The potentials have no explicit long-range electrostatics. PET-MAD's energies favour large dipoles more than r²SCAN's do, so it probably exaggerates differences between layers. The slab's free faces can set its gap. The melt's height is fixed by an assumed volume for each oxide, which the added thickness mostly repeats.", "note": "This is one small glass. Its step scatters from glass to glass by 0.6 to 1.2 V, depending on the layer, so only the mean of many is a prediction. A state's shares are as our DFT code divides it among the atoms, and another division would give other shares.", "caution": "Some of these results are doubtful; see the notes after them.", "zero_of_the_shifts": "The blank only adds HfO₂ to HfO₂, which should shift nothing, yet its vacuum step lies 0.26 ± 0.05 V from that of the stack with no layer, for an unknown cause. So the zero of these shifts is unsure by about that much, and those from the blank were mostly more negative than the measured ones.", "threshold_shift_of_all_cells_V": {"mean": -0.436, "standard_error": 0.072, "cells": 128, "mean_from_the_stack_with_no_layer": -0.172}, "r2SCAN": {"vacuum_step_hafnia_less_silica_eV": -0.708, "slab_gap_eV": 4.305, "highest_filled_state_shares": {"O": 0.96, "Si": 0.0, "Hf": 0.02, "Sm": 0.02, "Mg": 0.0}, "lowest_empty_state_shares": {"O": 0.58, "Si": 0.1, "Hf": 0.11, "Sm": 0.19, "Mg": 0.03}, "threshold_shift_V": -0.644, "largest_force_left_eV_per_angstrom": 0.103, "dopants": {"Mg": {"effective_coordination_number": 4.61, "oxygen_bond_angstrom": 2.035, "share_of_its_oxygens_on_Si": 0.27, "share_of_its_oxygens_on_Hf": 0.73}, "Sm": {"effective_coordination_number": 5.41, "oxygen_bond_angstrom": 2.34, "share_of_its_oxygens_on_Si": 0.28, "share_of_its_oxygens_on_Hf": 0.72}}, "Si_O_Si_bridges": 45, "oxygens_on_one_Si": 6, "O_O_bonds": 0}, "structure_from_the_learned_potentials": {"cell_angstrom": [10.5, 10.5, 28.0], "elements": "O O O O Si O O Si O Si O Si O O O O O Si Si O O Si Si Si O Si O O O Si O O O Si Si O O O Si O Si O O Si O Si O O Si O O O O O Si O O O O O O Si O Si Si O O O Si O O Si O O Hf O O O O O Hf O Hf Hf O O O Hf Hf O Hf Hf O O Hf Hf O O O O O O O O O Hf O O Hf Hf O O O O O O O Hf O O O Hf Hf Hf O Hf Hf O O O Hf O O O Hf O O O Hf O Hf O Hf O O O Sm O O Sm Sm Mg O O Mg O Sm O O O Mg Mg", "tags": "111010101100111010101010011111110101000001110000000000011001110011110001112212122212112122222111111122121221212212112121112111222212211221112122111111111111111111", "positions_angstrom": [[2.851, 5.673, 11.251], [7.765, 8.205, 9.575], [9.762, 1.978, 11.844], [5.884, 2.443, 5.302], [0.782, 1.643, 11.392], [0.564, 1.267, 5.217], [7.203, 2.144, 12.199], [8.22, 1.629, 8.102], [8.895, 5.994, 9.104], [4.017, 5.162, 10.183], [4.979, 0.571, 7.067], [3.121, 4.092, 7.485], [6.826, 8.506, 12.145], [0.556, 9.162, 9.56], [1.02, 7.704, 11.758], [8.508, 2.124, 5.062], [9.32, 9.095, 11.598], [9.2, 8.319, 5.679], [1.603, 8.207, 8.776], [8.0, 7.351, 5.073], [5.574, 1.074, 9.574], [5.835, 0.018, 8.32], [8.04, 8.161, 11.168], [1.862, 1.843, 8.579], [3.276, 1.653, 5.433], [4.465, 7.775, 8.862], [8.348, 1.9, 9.666], [3.223, 4.939, 8.817], [0.177, 5.289, 11.105], [1.406, 6.303, 10.865], [8.349, 4.111, 10.934], [1.288, 6.713, 9.312], [7.012, 6.582, 7.35], [9.117, 5.448, 10.626], [3.934, 6.487, 5.972], [3.096, 8.52, 9.343], [9.583, 1.3, 7.299], [5.411, 6.386, 5.277], [4.66, 1.943, 6.252], [0.157, 7.94, 5.03], [6.974, 6.236, 5.749], [1.044, 0.014, 11.746], [3.202, 1.912, 9.505], [8.362, 2.486, 11.196], [1.915, 0.639, 7.488], [9.534, 1.0, 5.695], [1.792, 3.168, 7.617], [2.84, 7.321, 5.112], [8.152, 7.243, 8.31], [7.395, 0.229, 7.914], [2.162, 9.77, 5.226], [4.149, 7.168, 7.413], [7.429, 4.682, 5.43], [3.195, 5.057, 6.197], [1.643, 8.293, 5.61], [4.501, 1.494, 11.945], [4.906, 6.543, 9.877], [9.048, 9.944, 5.428], [7.467, 2.858, 7.344], [8.563, 6.667, 11.599], [4.762, 3.762, 10.58], [6.666, 8.444, 13.809], [4.41, 3.12, 7.341], [1.981, 0.748, 5.842], [4.535, 2.035, 10.433], [0.733, 1.749, 9.73], [5.516, 8.985, 8.687], [1.82, 2.488, 12.211], [7.337, 3.072, 5.736], [9.196, 7.953, 7.282], [1.437, 8.235, 7.206], [0.398, 9.184, 11.17], [2.552, 3.489, 17.116], [2.392, 0.92, 17.452], [2.184, 0.537, 22.542], [0.431, 6.936, 22.966], [9.401, 5.742, 16.946], [2.187, 9.784, 20.958], [7.446, 8.763, 19.325], [5.684, 9.791, 20.954], [9.183, 0.538, 22.54], [5.684, 7.264, 21.155], [9.272, 9.742, 18.828], [5.684, 0.541, 22.539], [5.517, 3.366, 17.203], [5.742, 7.187, 14.22], [5.684, 2.014, 21.149], [7.215, 2.14, 17.409], [7.435, 8.378, 21.438], [7.434, 4.496, 22.911], [5.684, 5.791, 22.543], [0.435, 3.124, 21.44], [3.935, 4.495, 22.915], [0.43, 3.544, 15.746], [1.535, 10.165, 15.676], [0.705, 2.19, 17.53], [0.005, 0.831, 16.138], [5.597, 8.181, 17.285], [2.944, 0.868, 14.942], [7.355, 5.714, 18.629], [0.434, 4.494, 22.912], [9.184, 7.259, 21.146], [0.639, 3.382, 19.218], [7.437, 6.938, 22.965], [4.163, 5.901, 18.819], [7.435, 3.128, 21.438], [2.184, 7.257, 21.152], [1.962, 8.729, 17.058], [3.933, 8.376, 21.442], [9.186, 4.736, 18.814], [7.434, 9.746, 22.913], [0.432, 9.743, 22.909], [9.307, 8.524, 17.1], [2.184, 2.007, 21.151], [4.879, 2.528, 14.63], [3.893, 8.909, 19.22], [3.932, 6.936, 22.97], [5.632, 4.556, 18.884], [9.185, 2.01, 21.151], [0.144, 0.678, 18.808], [3.908, 3.395, 19.393], [2.391, 4.729, 18.885], [3.933, 3.127, 21.44], [8.935, 4.12, 15.499], [9.333, 5.174, 13.958], [0.449, 7.242, 17.451], [2.184, 5.787, 22.544], [5.683, 4.542, 20.956], [3.933, 1.687, 22.966], [3.935, 9.745, 22.915], [4.004, 1.99, 16.486], [7.433, 1.688, 22.964], [9.182, 9.787, 20.955], [7.295, 3.163, 19.288], [5.703, 9.599, 18.648], [9.185, 4.536, 20.954], [0.434, 1.685, 22.97], [0.416, 5.869, 18.979], [1.844, 4.973, 15.616], [7.927, 0.266, 17.59], [9.184, 5.79, 22.538], [2.266, 6.088, 17.277], [0.435, 8.373, 21.437], [2.186, 4.536, 20.959], [7.085, 5.086, 15.731], [5.359, 0.822, 17.534], [7.443, 7.016, 16.746], [0.153, 9.317, 14.504], [0.816, 6.675, 15.334], [5.493, 4.885, 14.322], [9.998, 7.216, 13.722], [3.707, 7.531, 17.748], [9.113, 3.137, 17.554], [6.545, 10.028, 14.241], [5.987, 1.278, 13.352], [0.401, 8.519, 19.231], [8.723, 10.274, 15.366], [8.121, 8.103, 14.588], [3.39, 4.878, 14.499], [7.891, 2.232, 15.5], [1.996, 9.948, 18.914], [3.255, 2.04, 13.353]]}, "structure_after_r2SCAN": {"cell_angstrom": [10.5, 10.5, 28.0], "elements": "O O O O Si O O Si O Si O Si O O O O O Si Si O O Si Si Si O Si O O O Si O O O Si Si O O O Si O Si O O Si O Si O O Si O O O O O Si O O O O O O Si O Si Si O O O Si O O Si O O Hf O O O O O Hf O Hf Hf O O O Hf Hf O Hf Hf O O Hf Hf O O O O O O O O O Hf O O Hf Hf O O O O O O O Hf O O O Hf Hf Hf O Hf Hf O O O Hf O O O Hf O O O Hf O Hf O Hf O O O Sm O O Sm Sm Mg O O Mg O Sm O O O Mg Mg", "tags": "111010101100111010101010011111110101000001110000000000011001110011110001112212122212112122222111111122121221212212112121112111222212211221112122111111111111111111", "positions_angstrom": [[2.804, 5.689, 11.214], [7.737, 8.26, 9.485], [9.681, 1.987, 11.835], [5.884, 2.443, 5.302], [0.704, 1.683, 11.354], [0.564, 1.267, 5.217], [7.089, 2.238, 12.147], [8.22, 1.629, 8.102], [8.91, 6.008, 9.079], [3.991, 5.182, 10.175], [4.979, 0.571, 7.067], [3.121, 4.092, 7.485], [6.677, 8.586, 11.927], [0.524, 9.188, 9.523], [1.053, 7.773, 11.678], [8.508, 2.124, 5.062], [9.272, 9.058, 11.53], [9.2, 8.319, 5.679], [1.569, 8.21, 8.771], [8.0, 7.351, 5.073], [5.583, 1.104, 9.547], [5.835, 0.018, 8.32], [7.952, 8.198, 11.072], [1.862, 1.843, 8.579], [3.276, 1.653, 5.433], [4.438, 7.78, 8.864], [8.325, 1.885, 9.665], [3.215, 4.946, 8.809], [0.098, 5.421, 11.171], [1.378, 6.351, 10.832], [8.316, 4.116, 10.844], [1.236, 6.704, 9.272], [7.012, 6.582, 7.35], [9.055, 5.475, 10.604], [3.934, 6.487, 5.972], [3.061, 8.495, 9.355], [9.583, 1.3, 7.299], [5.411, 6.386, 5.277], [4.66, 1.943, 6.252], [0.157, 7.94, 5.03], [6.974, 6.236, 5.749], [0.968, 0.064, 11.708], [3.197, 1.923, 9.484], [8.298, 2.514, 11.171], [1.915, 0.639, 7.488], [9.534, 1.0, 5.695], [1.792, 3.168, 7.617], [2.84, 7.321, 5.112], [8.152, 7.243, 8.31], [7.395, 0.229, 7.914], [2.162, 9.77, 5.226], [4.149, 7.168, 7.413], [7.429, 4.682, 5.43], [3.195, 5.057, 6.197], [1.643, 8.293, 5.61], [4.441, 1.461, 11.875], [4.891, 6.551, 9.879], [9.048, 9.944, 5.428], [7.467, 2.858, 7.344], [8.361, 6.669, 11.498], [4.738, 3.786, 10.601], [6.464, 8.378, 13.578], [4.41, 3.12, 7.341], [1.981, 0.748, 5.842], [4.529, 2.043, 10.397], [0.698, 1.777, 9.696], [5.473, 9.002, 8.695], [1.743, 2.563, 12.126], [7.337, 3.072, 5.736], [9.196, 7.953, 7.282], [1.437, 8.235, 7.206], [0.359, 9.215, 11.135], [2.427, 3.327, 16.818], [2.29, 0.756, 17.208], [2.056, 0.357, 22.22], [0.304, 6.756, 22.644], [9.295, 5.565, 16.648], [2.059, 9.604, 20.635], [7.311, 8.549, 18.97], [5.557, 9.611, 20.632], [9.055, 0.358, 22.218], [5.556, 7.084, 20.833], [9.151, 9.55, 18.513], [5.556, 0.361, 22.216], [5.416, 3.195, 16.942], [5.556, 7.092, 13.879], [5.556, 1.834, 20.826], [7.09, 1.969, 17.137], [7.307, 8.198, 21.116], [7.307, 4.316, 22.589], [5.556, 5.611, 22.221], [0.308, 2.944, 21.118], [3.807, 4.315, 22.592], [0.308, 3.402, 15.457], [1.475, 10.012, 15.399], [0.591, 2.028, 17.224], [-0.034, 0.714, 15.799], [5.396, 8.073, 16.952], [2.864, 0.744, 14.706], [7.251, 5.518, 18.362], [0.306, 4.314, 22.589], [9.057, 7.079, 20.823], [0.501, 3.212, 18.908], [7.309, 6.758, 22.643], [4.06, 5.733, 18.512], [7.307, 2.948, 21.115], [2.056, 7.077, 20.83], [1.859, 8.556, 16.768], [3.805, 8.196, 21.12], [9.091, 4.551, 18.505], [7.307, 9.566, 22.591], [0.305, 9.563, 22.586], [9.234, 8.368, 16.766], [2.056, 1.827, 20.828], [4.791, 2.402, 14.472], [3.76, 8.724, 18.928], [3.804, 6.756, 22.648], [5.523, 4.393, 18.585], [9.057, 1.83, 20.828], [-0.002, 0.493, 18.458], [3.784, 3.212, 19.067], [2.284, 4.564, 18.583], [3.806, 2.947, 21.117], [8.803, 3.945, 15.212], [9.129, 4.96, 13.644], [0.352, 7.056, 17.146], [2.056, 5.607, 22.221], [5.556, 4.362, 20.634], [3.806, 1.507, 22.644], [3.808, 9.565, 22.593], [3.897, 1.84, 16.292], [7.305, 1.508, 22.641], [9.054, 9.607, 20.633], [7.18, 2.97, 18.984], [5.56, 9.429, 18.361], [9.057, 4.356, 20.632], [0.306, 1.505, 22.647], [0.316, 5.692, 18.675], [1.769, 4.775, 15.322], [7.806, 0.097, 17.299], [9.056, 5.61, 22.215], [2.171, 5.916, 16.982], [0.307, 8.193, 21.115], [2.058, 4.356, 20.636], [6.948, 4.911, 15.447], [5.25, 0.663, 17.298], [7.294, 6.904, 16.492], [0.116, 9.174, 14.215], [0.747, 6.468, 15.059], [5.461, 4.692, 13.861], [9.879, 7.066, 13.482], [3.57, 7.376, 17.436], [8.99, 2.951, 17.25], [6.327, 9.93, 14.071], [5.908, 1.214, 13.273], [0.277, 8.336, 18.92], [8.621, 10.182, 15.058], [7.938, 8.002, 14.286], [3.294, 4.642, 14.178], [7.748, 2.053, 15.199], [1.868, 9.771, 18.61], [3.171, 2.031, 13.237]]}, "notes_on_the_results": {"known_limit": "Where our DFT code holds a lanthanide's 4f shell in the core, it uses pslibrary's PAW files with an added f projector. That projector was set by agreement with VASP, so a repeat in VASP isn't wholly independent. "}, "run_times": ["melt and quench of 2 cells with the learned potential PET-MAD, 64 runs (162 atoms): 2,073 to 5,385 s each on 4 vCPUs (AMD EPYC, Intel Xeon).", "r²SCAN relaxation in our DFT code, 128 runs (162 atoms): 126 to 837 s each on 16 vCPUs (AMD EPYC, Intel Xeon).", "HSE06 single point in our DFT code, 4 runs (162 atoms): 454 to 574 s each on 16 vCPUs (AMD EPYC)."]}